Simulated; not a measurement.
{"formula": "GaN", "space_group": "F-43m", "property": "phonon-limited carrier mobility", "of": {"carriers": "electrons"}, "method": {"name": "Iterated Boltzmann equation with all phonons and electron–phonon matrix elements in PBEsol at the structure given, dipoles and quadrupoles included, on bands that our own script fitted to HSE06's, without spin–orbit coupling", "program": "ABINIT 10.8.3, and our DFT code for HSE06's bands", "known_error": "It leaves out defects, dopants and two-phonon scattering, and in our tests on ten mobilities it gave 0.7 to 3.2 times the measured value, and typically 1.7 times."}, "notes": ["The remaining notes are on the crystal's structure and ground state.", "The gap in r²SCAN is typically 20 to 30% too narrow, by our tests."], "structure": {"cell": {"a": 4.498}, "sites": [["Ga", "4a", 0, 0, 0], ["N", "4c", 0.25, 0.25, 0.25]], "relaxed_in": "r²SCAN", "starting_structure": "a calculated one from the Open Quantum Materials Database"}, "values": {"drift_mobility_300K_cm2_per_V_s": 2200, "weighted_mobility_300K_cm2_per_V_s": 190, "diffusion_coefficient_300K_cm2_per_s": 57, "momentum_relaxation_time_300K_fs": 250, "acoustic_branches_share_of_resistance_to_nearest_5_percent": 10, "conductivity_mass_300K_in_electron_masses": 0.2, "density_of_states_mass_of_all_valleys_300K_in_electron_masses": 0.2, "effective_density_of_states_300K_1e19_per_cm3": 0.22, "modelled_seebeck_coefficient_at_1e18_per_cm3_300K_microvolt_per_K": -250, "modelled_highest_power_factor_300K_microwatt_per_cm_K2": 25, "electronic_permittivity": 5.2, "static_permittivity": 9.8, "highest_phonon_energy_meV": 91}, "ground_state": {"method": "r²SCAN", "program": "our DFT code", "energy_above_hull_meV_per_atom": 7, "magnetic_order": "none"}, "notes_on_the_results": {"notes": ["The electrons lie in one valley at Γ.", "The permittivities are PBEsol's, with its gap widened by 1.25 eV, as much as HSE06 widens it between PBEsol's edges. 1/ε∞ − 1/ε₀, together with the polar phonons' energy, sets how strongly those of long wavelength scatter. At shorter wavelengths the scattering keeps more of PBEsol's own screening.", "The Seebeck coefficient and the power factor are from a model with these carriers alone, in which the conductivity is a power of the energy, fitted to the Boltzmann equation's solution. The power factor is the highest within the doping that the model covers, at about 3 × 10¹⁸ per cm³. The model leaves out scattering by dopants, screening by their carriers, and phonon drag. In our tests on 19 samples of seven crystals, within the doping that it covers, it gave 0.3 to 1.4 times the measured Seebeck coefficients, and typically 0.8 times. It gave 1.2 to 6 times four measured power factors. Whether a crystal with so wide a gap can be doped that far isn't calculated.", "With PBEsol's own bands (conductivity mass 0.17 mₑ) and electronic permittivity (6.0), the mobility would be about 1.3 times as high. With a third as many wavevectors for the carriers, the mobility is 3% higher.", "The remaining notes are on the crystal's structure and ground state.", "The crystal lies 7 meV per atom above another structure of this formula, one from the Materials Project in space group P6_3mc."]}, "run_times": {"this_property": ["ABINIT, PBEsol search for band valleys with its ground state (2 atoms): 41 s on 32 vCPUs (AMD EPYC).", "ABINIT, PBEsol DFPT electron–phonon coupling with its ground state and iterative Boltzmann mobilities (2 atoms, 5×5×5 q-mesh, k-meshes up to 134×134×134 near the band edge): 28 min on 32 vCPUs (AMD EPYC)."]}}